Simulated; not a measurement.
{"subject": "A step of wet etching: the Si–O bond of Si(OSiH₃)₂(CH₃)–OSiH₃, attacked in water by NH₂OH, by its O, with 3 further water molecules", "context": "The cluster is a free molecule that stands for one site of a low-k organosilicate, with no lattice to hold it. The etchant is met in hydroxylamine strippers. Clusters and etchants are crossed systematically, so this needn't be a workable etch, and one step's rate isn't a film's etch rate.", "cluster_smiles": "C[Si:1](O[SiH3])(O[SiH3])[O:2][SiH3]", "etchant_smiles": "[OH:3]N", "numbered_atoms": "1 is the centre, 2 leaves it, and 3 or an atom like it attacks. Protons on N, O, S and halogens are free to move, so the names are of the starting forms.", "total_charge": 0, "method": {"search": "A learned potential (OrbMol-v2), with a correction for the solvent that we fitted to DFT, searched at random for the complexes, intermediates and saddles, with protons passing directly or by way of the other molecules. It kept only paths on which the named etchant breaks the named bond, though a water may bind the centre too, and which leave the cluster's other bonds whole. So an attack by another of the molecules, on another bond or on a capping group may be faster. Most of that search ran on a quicker network that we taught to copy the potential, which then refined the lowest. All structures are closed shells, so no path by way of radicals, or of the solid's own electrons and holes, was searched.", "structures_and_vibrations": "B3LYP-D4 in PySCF, in a C-PCM continuum of water with SMD's radii (but at least 2 Å for metals), then converged the lowest candidates, followed each saddle downhill to both its ends by relaxations in short steps, and gave the vibrations, by differences of its forces. Its basis is def2-SVP on H to F, and def2-TZVP on heavier atoms without the main groups' f functions, with diffuse functions on N, chalcogens and halogens. Every structure, vibration and energy here is from DFT or beyond. ", "energies": "Final energies are single points by PySCF, in the def2-TZVPD basis with density fitting, in SMD's continuum of water at 25 °C, with SMD18's radii for Br and I and at least 2 Å for each metal. Elements past Kr have def2's scalar-relativistic core potentials, and there is no other relativity, no spin–orbit coupling and no counterpoise correction. The second continuum is C-PCM, with 1.2 times the van der Waals radii (1.32 Å for H, and at least 2.4 Å for metals) and no surface tensions. The values in a vacuum are on the same structures. There most ions with two or more negative charges don't bind their last electrons, which only the basis holds in. CCSD(T) is a composite estimate of its basis limit in a vacuum, with ωB97M-V's solvation energy added: Hartree–Fock in quadruple zeta, MP2's correlation extrapolated from triple and quadruple zeta (both by PySCF), and Psi4's DLPNO-CCSD(T) less its local MP2 in triple zeta, with its normal cut-offs, but for a tight one on pairs and looser ones on triples. The bases are jun-cc-pV(n+d)Z for H, B to F and Al to Cl, cc-pwCVnZ for the d block, and aug-cc-pwCVnZ less its highest diffuse shell for the heavier p block, with core potentials from Cu on. The d block's outer cores and the heavier p block's d shells are correlated, and other cores are frozen. On 14 small reactions of ours, the local approximation was 0.014 eV (0.6% of their mean size) from canonical CCSD(T) on average, and at most 0.04 eV (3%), and bound every complex a little too weakly.", "charges_and_bond_orders": "Charges, Wiberg's bond orders (both in intrinsic atomic orbitals) and frontier levels are ωB97M-V's in SMD. Atoms are numbered by their lines in that point's own structure, and angles are in degrees.", "free_energies": "A free energy adds to each method's energy the zero-point and thermal terms of a rigid rotor and harmonic oscillator, with Grimme's free-rotor entropy for soft modes, at 1 mol/L. Each state is the lowest arrangement that was found for it, with no symmetry number or entropy of conformers, so values are for one bond. Changes of conformer and of hydrogen bonds, the moves of protons away from an intermediate's centre or within the reactants' and products' complexes, and a metal's uptake of water are all taken to be fast.", "barriers_and_rates": "The barrier is the largest rise in free energy along the path, from the separate reactants, their complex, or any intermediate that is reached before that rise's top. B3LYP-D4, with estimated thermal terms, judges which minima off the path are so reached. But where such a minimum seemed deep enough to raise the barrier, and its way in lay within about 30 kJ/mol of that top, ωB97M-V at 25 °C settles it for all methods. Every method's barrier is along the path that is lowest by ωB97M-V, which needn't be its own lowest. Rates are Eyring's, with no tunnelling or recrossing. The continuum is that of pure water at 25 °C at every temperature, which is a rough stand-in for a hot or concentrated bath, and its own entropy is counted in the energy. Bringing molecules together costs a gas's entropy here, so a barrier from the separate reactants probably grows too fast with temperature, by roughly 15 kJ/mol in 100 K, and these rates give no reliable activation energy."}, "known_errors": "These calculations missed their check against measurements, in every method. On 31 measured rates of molecules in water, ωB97M-V's barriers are 13 kJ/mol (17%) off on average, which is over a hundredfold in rate. It orders 49 of 53 clearly different pairs of molecules' rates rightly, but its differences are about as far off as the measured ones are large. Against 19 etch rates of Si, Ge and their compounds, each taken as one site's barrier, it's 27 kJ/mol (30%) off, and orders only 16 of 21 clear pairs rightly, so it doesn't predict selectivities. Its 22 activation energies are 30 kJ/mol (51%) too low on average. No molecule tested an oxidation, fluoride's attack on Si, or any bond of Si or Ge but Si–O, and nothing tested HfO₂, ZrO₂, a low-k film or any III–V compound but AlN. For Si–O bonds, ωB97M-V's barriers are 13 kJ/mol (19%) too high on average for four methylsiloxanes with H₃O⁺ and OH⁻, but 30 (30%) too low against six etch rates of silica. In our own tests, three new searches in place of the one, with an earlier and less thorough way of following them up, moved 102 barriers by 4 kJ/mol (6%) on average, 13 of them by over 10, and by at most 26. Converging and vibrating the structures again in a triple-zeta basis on every atom moved 21 smaller cases' barriers by 1.2 kJ/mol (1.4%) on average, and by at most 4. The forces leave out the grid's response. Adding it, on a finer grid, moved 34 structures' free energies by 0.3 kJ/mol on average (0.4% of a typical barrier), and by at most 3.", "separate_reactants": {"about": "The zero of every level is the cluster alone at 1 mol/L, and the etchant together with its waters at 1 mol/L, each in the continuum.", "cluster": {"centre": "Si2", "centre's_charge": 1.84, "centre's_neighbours": [{"atoms": "Si2–O7", "group": "O(Si), which leaves", "length_ang": 1.637, "bond_order": 0.72, "charge": -1.01, "hydrogen_bonds_accepted": 0}, {"atoms": "Si2–C1", "group": "CH₃", "length_ang": 1.834, "bond_order": 0.82, "charge": -0.93, "angle_from_the_leaving_atom": 111}, {"atoms": "Si2–O3", "group": "O(Si)", "length_ang": 1.637, "bond_order": 0.72, "charge": -1.01, "hydrogen_bonds_accepted": 0, "angle_from_the_leaving_atom": 108}, {"atoms": "Si2–O5", "group": "O(Si)", "length_ang": 1.637, "bond_order": 0.72, "charge": -1.01, "hydrogen_bonds_accepted": 0, "angle_from_the_leaving_atom": 108}], "highest_filled_eV": -10.901, "lowest_empty_eV": 0.839}, "etchant_with_its_waters": {"molecules": "H₃NO + 3 H₂O", "highest_filled_eV": -10.059}}, "mechanism": "associative: the centre takes a new group, and the bond breaks afterwards", "lowest_path_found": [{"point": "the reactants' complex", "molecules": "Si₄CH₁₂O₃ + H₃NO + 3 H₂O", "free_energy_at_25_C_kJ_per_mol": {"ωB97M-V": 30.6, "PBE0-D3(BJ)": 30.0, "r²SCAN-D4": 27.6, "LC-ωPBE-D3(BJ)": 31.2, "ωB97M-V in C-PCM": 37.8}, "energy_without_thermal_terms_by_ωB97M-V_kJ_per_mol": -33.5, "centre": "Si2", "centre's_charge": 1.83, "centre's_neighbours": [{"atoms": "Si2–O7", "group": "O(Si), which leaves", "length_ang": 1.642, "bond_order": 0.71, "charge": -1.01, "hydrogen_bonds_accepted": 1}, {"atoms": "Si2–C1", "group": "CH₃", "length_ang": 1.838, "bond_order": 0.81, "charge": -0.94, "angle_from_the_leaving_atom": 111}, {"atoms": "Si2–O3", "group": "O(Si)", "length_ang": 1.623, "bond_order": 0.74, "charge": -1.0, "hydrogen_bonds_accepted": 0, "angle_from_the_leaving_atom": 109}, {"atoms": "Si2–O5", "group": "O(Si)", "length_ang": 1.64, "bond_order": 0.72, "charge": -1.0, "hydrogen_bonds_accepted": 1, "angle_from_the_leaving_atom": 106}]}, {"point": "saddle 1", "what": "Between the two ends of its descents, Si2–O9 forms.", "unstable_mode_per_cm": "98i", "that_mode_mostly_changes": ["Si2–O9"], "free_energy_at_25_C_kJ_per_mol": {"ωB97M-V": 53.3, "PBE0-D3(BJ)": 57.3, "r²SCAN-D4": 50.6, "LC-ωPBE-D3(BJ)": 54.4, "ωB97M-V in C-PCM": 66.4}, "energy_without_thermal_terms_by_ωB97M-V_kJ_per_mol": -9.5, "centre": "Si2", "centre's_charge": 1.77, "centre's_neighbours": [{"atoms": "Si2–O7", "group": "O(Si), which leaves", "length_ang": 1.691, "bond_order": 0.63, "charge": -1.01, "hydrogen_bonds_accepted": 0}, {"atoms": "Si2–C1", "group": "CH₃", "length_ang": 1.85, "bond_order": 0.82, "charge": -0.91, "angle_from_the_leaving_atom": 102}, {"atoms": "Si2–O3", "group": "O(Si)", "length_ang": 1.657, "bond_order": 0.7, "charge": -1.0, "hydrogen_bonds_accepted": 0, "angle_from_the_leaving_atom": 98}, {"atoms": "Si2–O5", "group": "O(Si)", "length_ang": 1.649, "bond_order": 0.71, "charge": -1.01, "hydrogen_bonds_accepted": 0, "angle_from_the_leaving_atom": 100}, {"atoms": "Si2–O9", "group": "O(N)", "length_ang": 2.357, "bond_order": 0.19, "charge": -0.61, "hydrogen_bonds_accepted": 2, "angle_from_the_leaving_atom": 176}]}, {"point": "intermediate 1", "what": "an adduct", "molecules": "Si₄CH₁₅NO₄ + 3 H₂O", "free_energy_at_25_C_kJ_per_mol": {"ωB97M-V": 51.1, "PBE0-D3(BJ)": 54.1, "r²SCAN-D4": 48.1, "LC-ωPBE-D3(BJ)": 52.0, "ωB97M-V in C-PCM": 59.7}, "energy_without_thermal_terms_by_ωB97M-V_kJ_per_mol": -25.8, "centre": "Si2", "centre's_charge": 1.75, "centre's_neighbours": [{"atoms": "Si2–O7", "group": "O(Si), which leaves", "length_ang": 1.689, "bond_order": 0.65, "charge": -0.99, "hydrogen_bonds_accepted": 1}, {"atoms": "Si2–C1", "group": "CH₃", "length_ang": 1.869, "bond_order": 0.79, "charge": -0.9, "angle_from_the_leaving_atom": 120}, {"atoms": "Si2–O3", "group": "O(Si)", "length_ang": 1.756, "bond_order": 0.54, "charge": -1.02, "hydrogen_bonds_accepted": 0, "angle_from_the_leaving_atom": 92}, {"atoms": "Si2–O5", "group": "O(Si)", "length_ang": 1.684, "bond_order": 0.67, "charge": -1.01, "hydrogen_bonds_accepted": 0, "angle_from_the_leaving_atom": 113}, {"atoms": "Si2–O9", "group": "O(N)", "length_ang": 1.912, "bond_order": 0.42, "charge": -0.6, "hydrogen_bonds_accepted": 1, "angle_from_the_leaving_atom": 88}]}, {"point": "saddle 2", "what": "Between the two ends of its descents, Si2–O7 breaks and H30 moves from N10 to O7.", "unstable_mode_per_cm": "138i", "that_mode_mostly_changes": ["Si2–O7"], "free_energy_at_25_C_kJ_per_mol": {"ωB97M-V": 97.9, "PBE0-D3(BJ)": 94.0, "r²SCAN-D4": 87.9, "LC-ωPBE-D3(BJ)": 97.5, "ωB97M-V in C-PCM": 101.6}, "energy_without_thermal_terms_by_ωB97M-V_kJ_per_mol": 33.1, "centre": "Si2", "centre's_charge": 1.78, "centre's_neighbours": [{"atoms": "Si2–O7", "group": "O(Si), which leaves", "length_ang": 2.429, "bond_order": 0.17, "charge": -1.02, "hydrogen_bonds_accepted": 2}, {"atoms": "Si2–C1", "group": "CH₃", "length_ang": 1.846, "bond_order": 0.82, "charge": -0.9, "angle_from_the_leaving_atom": 81}, {"atoms": "Si2–O3", "group": "O(Si)", "length_ang": 1.64, "bond_order": 0.71, "charge": -1.0, "hydrogen_bonds_accepted": 0, "angle_from_the_leaving_atom": 80}, {"atoms": "Si2–O5", "group": "O(Si)", "length_ang": 1.673, "bond_order": 0.66, "charge": -1.02, "hydrogen_bonds_accepted": 0, "angle_from_the_leaving_atom": 173}, {"atoms": "Si2–O9", "group": "O(N)", "length_ang": 1.711, "bond_order": 0.66, "charge": -0.6, "hydrogen_bonds_accepted": 0, "angle_from_the_leaving_atom": 81}], "other_changing_bonds": [{"atoms": "O7–H30", "length_ang": 1.485, "bond_order": 0.19}, {"atoms": "N10–H30", "length_ang": 1.091, "bond_order": 0.66}], "other_imaginary_modes_counted_as_real_per_cm": ["4i"]}, {"point": "the products' complex", "molecules": "Si₃CH₁₁NO₃ + SiH₄O + 3 H₂O", "free_energy_at_25_C_kJ_per_mol": {"ωB97M-V": 49.3, "PBE0-D3(BJ)": 50.3, "r²SCAN-D4": 48.2, "LC-ωPBE-D3(BJ)": 51.4, "ωB97M-V in C-PCM": 59.3}, "energy_without_thermal_terms_by_ωB97M-V_kJ_per_mol": -11.0, "centre": "Si2", "centre's_charge": 1.83, "centre's_neighbours": [{"atoms": "Si2–O7", "group": "OH(Si), which leaves", "length_ang": 3.727, "bond_order": 0, "charge": -0.91, "hydrogen_bonds_accepted": 1}, {"atoms": "Si2–C1", "group": "CH₃", "length_ang": 1.835, "bond_order": 0.82, "charge": -0.93}, {"atoms": "Si2–O3", "group": "O(Si)", "length_ang": 1.624, "bond_order": 0.74, "charge": -1.0, "hydrogen_bonds_accepted": 0}, {"atoms": "Si2–O5", "group": "O(Si)", "length_ang": 1.63, "bond_order": 0.74, "charge": -1.0, "hydrogen_bonds_accepted": 0}, {"atoms": "Si2–O9", "group": "O(N)", "length_ang": 1.672, "bond_order": 0.68, "charge": -0.63, "hydrogen_bonds_accepted": 1}]}], "barrier": {"at_25_C_kJ_per_mol": {"ωB97M-V": 97.9, "PBE0-D3(BJ)": 94.0, "r²SCAN-D4": 87.9, "LC-ωPBE-D3(BJ)": 97.5, "ωB97M-V in C-PCM": 101.6}, "range_over_the_methods_kJ_per_mol": 13.7, "that_range_as_percent_of_ωB97M-V's_barrier": 14, "by_ωB97M-V_it_runs": "from the separate reactants to saddle 2", "its_parts_by_ωB97M-V_kJ_per_mol": {"energy_in_a_vacuum": 46.9, "the_continuum": -13.8, "zero_point_energy": 6.5, "thermal_enthalpy": -3.0, "minus_T_times_entropy": 61.2}, "the_same_rise_by_the_structures'_B3LYP-D4_kJ_per_mol": 99.5}, "rates": [{"celsius": 25, "barrier_by_ωB97M-V_kJ_per_mol": 97.9, "log10_of_the_rate_per_second_with_1_mol_per_L_of_etchant": {"ωB97M-V": -4.4, "PBE0-D3(BJ)": -3.7, "r²SCAN-D4": -2.6, "LC-ωPBE-D3(BJ)": -4.3, "ωB97M-V in C-PCM": -5.0}, "log10_of_the_dilute_rate_constant_from_the_separate_reactants_by_ωB97M-V_L_per_mol_s": -4.4}, {"celsius": 80, "barrier_by_ωB97M-V_kJ_per_mol": 109.1, "log10_of_the_rate_per_second_with_1_mol_per_L_of_etchant": {"ωB97M-V": -3.3, "PBE0-D3(BJ)": -2.7, "r²SCAN-D4": -1.8, "LC-ωPBE-D3(BJ)": -3.2, "ωB97M-V in C-PCM": -3.8}}], "net_reaction": {"about": "That bond's reaction with the neutral reagent, between separate molecules in the continuum with no explicit water, each at 1 mol/L but for water, which is pure. Against eight measured equilibria, ωB97M-V's net reactions are 28 kJ/mol (109%) too favourable for the four in which HF replaces a borate's OH, and 6 (47%) off on average for the rest.", "smiles": "C[Si](O[SiH3])(O[SiH3])O[SiH3] + NO >> C[Si](ON)(O[SiH3])O[SiH3] + O[SiH3]", "free_energy_at_25_C_kJ_per_mol": {"ωB97M-V": 15.4, "PBE0-D3(BJ)": 19.7, "r²SCAN-D4": 15.5, "LC-ωPBE-D3(BJ)": 20.9, "CCSD(T)": 16.9, "ωB97M-V in C-PCM": 20.2}, "energy_without_thermal_terms_by_ωB97M-V_kJ_per_mol": 13.7}, "starts_in_the_search": 8258, "series": ["Si(OSiH₃)₂R–OSiH₃, in which what changes is the group R on the centre", "Si–OSiH₃, with OSiH₃ or CH₃ on the centre, in which what changes is the number of CH₃ groups on the centre", "Si(OSiH₃)₂(CH₃)–OSiH₃ with each etchant"], "structures_ang": {"the separate cluster": ["C -0.436 2.514 -1.015", "Si -0.142 0.832 -0.345", "O -1.552 0.116 0.077", "Si -2.288 -0.923 1.121", "O 0.814 0.897 0.982", "Si 1.932 0.108 1.898", "O 0.594 -0.116 -1.459", "Si 0.783 -1.652 -2.021", "H 0.515 2.979 -1.320", "H -0.908 3.155 -0.255", "H -1.099 2.469 -1.893", "H -1.984 -0.538 2.520", "H -1.806 -2.304 0.877", "H -3.748 -0.852 0.884", "H 2.375 1.025 2.972", "H 1.325 -1.108 2.493", "H 3.090 -0.284 1.059", "H -0.543 -2.267 -2.273", "H 1.557 -1.586 -3.281", "H 1.519 -2.465 -1.022"], "the reactants' complex": ["C 0.733 -3.223 -0.547", "Si 0.329 -1.449 -0.284", "O 1.257 -0.468 -1.185", "Si 2.681 0.071 -1.800", "O -1.217 -1.097 -0.703", "Si -2.782 -1.574 -0.448", "O 0.484 -1.033 1.296", "Si 1.551 -0.969 2.557", "O 0.993 2.863 -0.901", "N 1.054 2.659 0.508", "O -1.094 1.479 1.783", "O -1.240 1.635 -1.820", "O -3.069 2.322 0.122", "H 0.075 -3.868 0.057", "H 1.776 -3.426 -0.254", "H 0.612 -3.496 -1.607", "H 2.408 0.850 -3.028", "H 3.374 0.913 -0.797", "H 3.542 -1.091 -2.134", "H -3.178 -1.260 0.945", "H -3.633 -0.828 -1.399", "H -2.902 -3.032 -0.684", "H 0.775 -0.733 3.793", "H 2.510 0.140 2.340", "H 2.290 -2.251 2.653", "H 0.168 2.400 -1.202", "H 1.223 3.584 0.914", "H 1.908 2.118 0.684", "H -0.323 1.907 1.304", "H -0.917 0.528 1.695", "H -1.129 0.689 -1.615", "H -1.971 1.917 -1.217", "H -3.852 1.754 0.177", "H -2.436 1.970 0.801"], "saddle 1": ["C -1.925 -0.756 -0.671", "Si -0.245 -0.653 0.096", "O 1.111 -1.051 -0.771", "Si 2.166 -2.316 -0.678", "O 0.055 0.550 1.183", "Si 0.483 0.583 2.772", "O -0.255 -1.981 1.143", "Si -1.145 -3.210 1.744", "O -0.082 1.167 -1.393", "N 1.213 1.676 -1.355", "O -0.307 -0.054 -3.776", "O 0.911 3.863 0.475", "O -1.631 3.013 -0.222", "H -2.674 -0.852 0.133", "H -2.197 0.100 -1.300", "H -1.983 -1.671 -1.283", "H 3.163 -2.119 -1.756", "H 1.469 -3.608 -0.885", "H 2.862 -2.337 0.631", "H 1.739 -0.172 3.002", "H -0.589 0.019 3.627", "H 0.698 2.005 3.133", "H -1.595 -4.121 0.659", "H -2.346 -2.701 2.455", "H -0.307 -3.976 2.699", "H -0.264 0.411 -2.896", "H 1.479 2.079 -2.265", "H 1.873 0.909 -1.142", "H -0.800 0.548 -4.351", "H 1.296 2.427 -0.630", "H 1.109 3.678 1.406", "H -0.056 3.690 0.381", "H -2.101 2.581 0.507", "H -1.127 2.278 -0.673"], "intermediate 1": ["C -1.921 0.158 -1.291", "Si -0.676 -0.298 0.026", "O -1.660 0.228 1.382", "Si -3.037 0.975 1.803", "O -0.491 -1.828 0.705", "Si -1.096 -2.480 2.092", "O 0.570 0.770 0.424", "Si 0.830 1.570 1.849", "O 0.419 -0.962 -1.393", "N 1.549 -1.680 -1.002", "O 1.003 0.409 -3.674", "O 3.744 0.052 -0.779", "O 2.019 2.017 -1.625", "H -2.202 1.218 -1.177", "H -1.580 0.000 -2.322", "H -2.838 -0.435 -1.138", "H -3.126 2.345 1.227", "H -3.092 1.090 3.284", "H -4.236 0.218 1.350", "H -2.578 -2.483 2.106", "H -0.625 -3.888 2.121", "H -0.591 -1.796 3.306", "H 2.166 2.202 1.715", "H -0.169 2.638 2.089", "H 0.857 0.640 3.002", "H 2.375 -1.049 -0.820", "H 1.313 -2.222 -0.152", "H 1.803 -2.341 -1.749", "H 0.183 0.711 -4.092", "H 0.711 -0.130 -2.897", "H 4.002 0.262 0.132", "H 3.253 0.851 -1.095", "H 1.703 1.607 -2.461", "H 1.420 1.634 -0.947"], "saddle 2": ["C -0.305 -0.927 -1.803", "Si -0.577 -0.886 0.023", "O -2.097 -0.592 0.565", "Si -3.259 -1.322 1.473", "O -0.349 -2.478 0.483", "Si 0.440 -3.377 1.605", "O -0.726 1.495 -0.433", "Si -2.197 2.175 -0.386", "O 0.654 -0.332 1.074", "N 0.943 1.012 1.327", "O 3.210 0.852 -2.043", "O 3.607 1.243 0.613", "O 0.919 2.263 -2.343", "H 0.695 -0.536 -2.043", "H -0.364 -1.965 -2.163", "H -1.043 -0.314 -2.337", "H -2.724 -1.690 2.806", "H -3.757 -2.543 0.794", "H -4.370 -0.356 1.632", "H -0.021 -4.779 1.465", "H 0.142 -2.908 2.982", "H 1.908 -3.327 1.390", "H -3.197 1.467 -1.235", "H -2.763 2.272 0.990", "H -2.131 3.576 -0.907", "H 4.132 0.515 0.977", "H 1.965 1.165 1.124", "H 0.739 1.210 2.315", "H 2.361 1.352 -2.178", "H 0.284 1.563 0.654", "H 3.531 1.050 -0.359", "H 2.993 -0.070 -2.252", "H 0.278 1.985 -1.618", "H 1.081 3.206 -2.192"], "the products' complex": ["C -0.138 3.164 -1.041", "Si 0.109 1.523 -0.256", "O -1.262 0.665 -0.122", "Si -2.756 0.411 0.517", "O 0.785 1.606 1.225", "Si 1.993 2.222 2.162", "O 0.409 -1.860 1.278", "Si 0.218 -1.309 2.821", "O 1.141 0.683 -1.269", "N 1.571 -0.609 -0.806", "O 0.117 -2.626 -2.671", "O -0.156 -0.072 -3.753", "O -1.229 -3.294 -0.381", "H -0.844 3.762 -0.441", "H -0.553 3.054 -2.055", "H 0.813 3.715 -1.108", "H -2.891 -1.022 0.861", "H -2.943 1.241 1.731", "H -3.776 0.776 -0.495", "H 2.324 3.595 1.708", "H 3.194 1.361 2.051", "H 1.521 2.255 3.563", "H -0.095 -2.495 3.655", "H 1.461 -0.669 3.319", "H -0.897 -0.338 2.939", "H 0.319 0.397 -3.043", "H 1.348 -1.255 -1.575", "H 0.860 -1.305 0.561", "H 0.161 -3.404 -3.247", "H 2.592 -0.545 -0.759", "H -0.139 -1.005 -3.443", "H -0.425 -2.901 -1.888", "H -0.705 -2.790 0.288", "H -2.124 -2.926 -0.325"]}, "run_times": ["search by a learned potential (OrbMol-v2) plus a model of solvation (34 atoms): 1,560 s on 32 vCPUs (Intel Xeon).", "convergence of saddles, with the descents to their ends, by B3LYP-D4 in C-PCM water, in PySCF, 2 runs (34 atoms): 880 to 947 s each on 16 vCPUs (AMD EPYC).", "relaxation of the lowest candidates by B3LYP-D4 in C-PCM water, in PySCF, 3 runs (34 atoms): 684 to 846 s each on 16 vCPUs (AMD EPYC, Intel Xeon).", "vibrations by B3LYP-D4 in C-PCM water, in PySCF, 5 runs (34 atoms): 871 to 1,226 s each on 32 vCPUs (AMD EPYC).", "search by a learned potential (OrbMol-v2) plus a model of solvation, 3 runs (14 to 20 atoms): 294 to 363 s each on 16 vCPUs (AMD EPYC).", "relaxation of the lowest candidates by B3LYP-D4 in C-PCM water, in PySCF, 2 runs (19 to 20 atoms): 205 to 217 s each on 8 vCPUs (AMD EPYC).", "vibrations by B3LYP-D4 in C-PCM water, in PySCF, 2 runs (19 to 20 atoms): 234 to 328 s each on 16 vCPUs (AMD EPYC).", "relaxation of the lowest candidates by B3LYP-D4 in C-PCM water, in PySCF, 3 runs (5 to 14 atoms): 17 to 138 s each on 4 vCPUs (AMD EPYC).", "vibrations by B3LYP-D4 in C-PCM water, in PySCF, 3 runs (5 to 14 atoms): 15 to 194 s each on 4 vCPUs (AMD EPYC, Intel Xeon).", "search by a learned potential (OrbMol-v2) plus a model of solvation, 2 runs (5 to 6 atoms): 18 to 72 s each on 4 vCPUs (AMD EPYC).", "def2-TZVPD single points in PySCF, in four functionals in SMD water, and in ωB97M-V also in C-PCM and a vacuum, 5 runs (34 atoms): 821 to 1,097 s each on 8 vCPUs (AMD EPYC, Intel Xeon).", "def2-TZVPD single points in PySCF, in four functionals in SMD water, and in ωB97M-V also in C-PCM and a vacuum, 5 runs (5 to 20 atoms): 28 to 327 s each on 4 vCPUs (AMD EPYC)."]}